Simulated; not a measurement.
{"formula": "Ba4Mo3O10", "space_group": "I4/mmm", "property": "surface energy and work function", "of": {"face": "(1 0 3)", "terminations": ["O, with MoO at 0.78 Å and Ba at 1.22 Å beneath it as cut", "O, with O at 0.45 Å, MoO at 0.78 Å and Ba at 1.22 Å beneath it as cut"]}, "method": {"name": "r²SCAN on a slab", "program": "dft", "known_error": "In our r²SCAN tests on four faces of Fe and Ni, work functions were 0.25 to 1.0 eV too low, and Fe's mean surface energy matched measurement; other magnets' are untested."}, "notes": ["The slab was started in the crystal's magnetic order, and no other was tried at the face.", "The surface stress is rough: in our test on one face of a metal, it went from 0.8 to 1.9 N/m with the mesh and the thickness.", "The moments are sizes, for each element's outermost atoms, however deep those lie. Each is within a sphere whose radius is about 0.4 of its atom's shortest bond, so a change in that bond at the face changes the value by that alone.", "The cut isn't flat, but goes round some atoms.", "The cut breaks 27.9 Ba–O (2.70 to 2.89 Å) and 4.6 Mo–O (2.04 Å) bonds per nm², for the two new faces together.", "The slab's two sides differ, so its energy and stress are their means, and any pair of numbers is in the order of the terminations.", "The slab's atoms weren't shaken in DFT, so any distortion that orders the orbitals at the face may have been missed. In our tests with a U on six faces whose ions have a choice of orbitals, shaking lowered two surface energies, by 12 and 23%.", "The slab is bare and stoichiometric. A learned potential (PET-OMat) chose its cut and starting positions, from which r²SCAN relaxed it, with its middle held. A reconstruction may have been missed, and no other thickness was tried.", "The remaining notes are on the crystal's structure and ground state.", "Without a U, r²SCAN can turn an insulating oxide or halide with moments into a metal.", "r²SCAN can give a metal moments that are too large, or that the real one lacks, and can choose the wrong order."], "caution": "Some of these results are doubtful; see the notes after them.", "values": {"mean_surface_energy_J_per_m2": 1.36, "work_function_eV": [2.35, 2.84], "mean_tensile_surface_stress_averaged_over_directions_N_per_m": 0.6, "outer_atoms_move_out_from_slab_middle_A": [{"O": -0.3}, {"O": -0.28}], "moment_within_spheres_of_topmost_atoms_μB": [{"Mo": 0.78}, {"Mo": 0.7}], "their_moment_within_spheres_in_the_crystal_μB": [{"Mo": 0.9}, {"Mo": 0.9}]}, "structure": {"cell": {"a": 4.046, "c": 29.723}, "sites": [["Ba", "4e", 0, 0, 0.2971], ["Ba", "4e", 0, 0, 0.4316], ["Mo", "2a", 0, 0, 0], ["Mo", "4e", 0, 0, 0.1375], ["O", "4c", 0, 0.5, 0], ["O", "4e", 0, 0, 0.0678], ["O", "4e", 0, 0, 0.2064], ["O", "8g", 0, 0.5, 0.1373]], "relaxed_in": "r²SCAN", "starting_structure": "a calculated one from the Alexandria database", "slab": {"atoms": 68, "thickness_A": 15.1, "surface_cell": {"a": 4.02, "b": 16.19, "gamma": 82.9}}}, "ground_state": {"method": "r²SCAN", "program": "dft", "energy_above_hull_meV_per_atom": 2, "magnetic_order": "antiferromagnetic"}, "notes_on_the_results": {"notes": ["The final run, on a finer mesh than the relaxation's, leaves forces of up to 0.09 eV/Å, so the moves are rough.", "In r²SCAN+U (U = 2.7 eV on Mo) the crystal is a metal. Here it's relaxed and cut without the U, which our slabs keep only for closed shells, or for magnets with a clear gap. The slab's d or f electrons may still have settled in other orbitals than the crystal's, which isn't checked directly.", "Another cut of this face gives 1.34 J/m², as the mean of its two sides.", "The remaining notes are on the crystal's structure and ground state.", "In its magnetic order, a distortion strains the crystal by up to 0.7%, which is averaged out in the structure that is given."]}, "run_times": {"this_property": ["The learned potential PET-OMat, first guess at the structure, which DFT may not use (34 atoms): 10 s on 4 vCPUs (AMD EPYC).", "The learned potential PET-OMat, screening and relaxations of candidate slabs, 4 runs: from 70 s (at most 96 atoms, 1 face) to 5.0 min (at most 167 atoms, 3 faces) on 16 vCPUs (AMD EPYC), summing to 10 min.", "r²SCAN relaxation in a fixed cell, 5 runs (spin-polarised, cell with vacuum): from 43 s (34 atoms, 45 k-points, 5 steps) to 12 min (68 atoms, 27 k-points, 10 steps) on 16 vCPUs (AMD EPYC), summing to 37 min.", "r²SCAN single point, 8 runs (spin-polarised): from 58 s (34 atoms, 98 k-points, cell with vacuum) to 10 min (68 atoms, 56 k-points, cell with vacuum) on 16 vCPUs (AMD EPYC), summing to 48 min.", "Together these used 25 vCPU-hours.", "These runs were for 5 cuts of its faces together."]}}